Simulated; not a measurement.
{"formula": "CuAg2Au2Zn", "space_group": "Pmc2_1", "property": "Mössbauer parameters", "of": {"nucleus": "197Au"}, "method": {"name": "r²SCAN", "program": "dft", "known_error": "Those of linear gold(I) were 11 to 38% too small, and those of square-planar gold(III) up to 1.9 mm/s off, most of all where the measured one is near zero."}, "notes": ["Spin–orbit coupling is left out, which can move the gradients at and beside Au. In our tests it moved some heavy elements' by next to nothing, and Bi's in Bi₂Se₃ by over half."], "caution": "Some of these results are doubtful; see the notes after them.", "values": {"sites": {"Au1": {"isomer_shift_mm_per_s": null, "quadrupole_splitting_mm_per_s": -0.71, "Vzz_1e21_V_per_m2": -6.67, "asymmetry": 0.08, "Vzz_axis": "at 79° to its shortest bond (to Zn)"}, "Au2": {"isomer_shift_mm_per_s": null, "quadrupole_splitting_mm_per_s": -0.77, "Vzz_1e21_V_per_m2": -6.98, "asymmetry": 0.52, "Vzz_axis": "along a"}}}, "structure": {"cell": {"a": 3.927, "b": 8.563, "c": 5.659}, "sites": [["Cu", "2a", 0, -0.0012, 0], ["Ag", "2a", 0, 0.323, 0.4843], ["Ag", "2b", 0.5, 0.4989, 0.7344], ["Au", "2a", 0, 0.3143, 0.9826], ["Au", "2b", 0.5, 0.1362, 0.2515], ["Zn", "2b", 0.5, 0.1665, 0.7464]], "relaxed_in": "r²SCAN", "starting_structure": "a calculated one from the Alexandria database"}, "ground_state": {"method": "r²SCAN", "program": "dft", "energy_above_hull_meV_per_atom": 20, "magnetic_order": "none"}, "notes_on_the_results": {"notes": ["The parameters are for atoms at rest. Velocities are for the γ ray of 77.3 keV. The splitting has the sign of eQVzz, for the ground level's tabulated quadrupole moment Q of +547 mb (Stone, IAEA, INDC(NDS)-0833, 2021). A site's number counts its element's sites in the structure's order.", "At Au1 the isomer shift comes out as +1.65 mm/s.", "At Au1, a coarser mesh of k-points changes the quadrupole splitting by 0.05 mm/s.", "At Au2 the isomer shift comes out as +1.89 mm/s.", "At Au2, a coarser mesh of k-points changes the quadrupole splitting by 0.07 mm/s.", "By Löwdin's projections in the DFT code, Au1's d orbitals hold 9.79 electrons, and dxy + dx²−y² − (dxz + dyz)/2 − dz² is 0.00, with z along the axis of Vzz; Au2's d orbitals hold 9.77 electrons, and dxy + dx²−y² − (dxz + dyz)/2 − dz² is 0.00, with z along the axis of Vzz. These counts move charge from anions to cations, so they compare only between sites with like neighbours, and to about 0.03 electron. A positive imbalance makes Vzz more positive, but uneven p orbitals, which aren't counted, often outweigh it.", "The isomer shift is against a source in Pt, from the density at the nucleus by a straight line that is fitted to the measured shifts of 12 sites. It misses those by nearly a fifth of their range, so the shift isn't given as a value."]}, "run_times": {"this_property": ["r²SCAN single point with electric field gradients (12 atoms, 960 k-points): 4.0 min on 4 vCPUs (Intel Xeon).", "r²SCAN single point with electric field gradients on a coarser k-mesh as a check (12 atoms, 432 k-points): 39 s on 4 vCPUs (Intel Xeon).", "r²SCAN single point (12 atoms, 432 k-points): 2.2 min on 4 vCPUs (Intel Xeon).", "Together these used 27 vCPU-minutes."]}}